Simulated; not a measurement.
{"formula": "Li2HoBiS4", "space_group": "P2/m", "property": "refractive index and optical absorption", "method": {"name": "r²SCAN by independent particles, moved to HSE06's gap, without excitons, local fields, phonons or spin–orbit coupling", "program": "Our DFT code (and our DFT code for the ground state's spin–orbit coupling)", "known_error": "We have no test with 4f electrons held in the core, and in our tests on 54 other crystals with direct gaps over 1.2 eV, it missed the refractive index measured below the gap by 3% on average."}, "notes": ["If p, d or f levels of Bi form a band edge, spin–orbit coupling mixes them, which can shrink the spread between polarisations. The 4f electrons of Ho are held in the core, so every transition from or to them is missing, and the real crystal can absorb light below these onsets.", "The onsets share the error of HSE06's gap. In our tests on 56 compounds of Tl, Pb or Bi, HSE06 without spin–orbit coupling missed the measured gap by 0.5 eV on average, and was usually too wide.", "Coordinates of k are in the reciprocal axes of the conventional cell.", "The remaining notes are on the crystal's structure and ground state.", "Ho is calculated as trivalent, with its 4f electrons held in the core, so their moment and levels are left out. Its PAW file is pslibrary's, regenerated with an added f projector that was set by agreement with VASP.", "Without spin–orbit coupling, the gap in r²SCAN of a compound of Pb, Bi or Po can be far wider than the real one, as it is in PbTe and Bi₂Te₃.", "With spin–orbit coupling a gap in r²SCAN is usually too narrow, so it needn't be nearer the real one than the gap without."], "values": {"refractive_index_at_long_wavelengths": 2.67, "electronic_permittivity": 7.11, "refractive_index_at_589_nm": 2.88, "refractive_index_at_589_nm_by_polarisation": {"at 10° from a": 2.77, "along b": 2.93, "nearly perpendicular to the ab plane": 2.94}, "birefringence_at_long_wavelengths": 0.134, "birefringence_at_589_nm": 0.172, "abbe_number": 10, "onset_of_direct_absorption_at_1_per_μm_eV": 3.15, "onset_above_band_gap_eV": 0.49, "onset_of_direct_absorption_at_10_per_μm_eV": 3.65, "direct_absorption_at_589_nm_per_μm": 0, "efficiency_of_an_ideal_solar_cell_0.5_μm_thick_by_direct_absorption_percent": 2.9}, "structure": {"cell": {"a": 6.637, "b": 3.919, "c": 6.841, "beta": 110.19}, "sites": [["Li", "1a", 0, 0, 0], ["Li", "1f", 0, 0.5, 0.5], ["Ho", "1e", 0.5, 0.5, 0], ["Bi", "1g", 0.5, 0, 0.5], ["S", "2m", 0.2499, 0, 0.7559], ["S", "2n", 0.2427, 0.5, 0.2381]], "relaxed_in": "r²SCAN", "starting_structure": "a calculated one from the Alexandria database"}, "ground_state": {"method": "r²SCAN", "program": "Our DFT code, and our DFT code for spin–orbit coupling", "energy_above_hull_meV_per_atom": 5, "magnetic_order_without_4f_moments": "none"}, "notes_on_the_results": {"notes": ["Every transition is moved up by 0.31 eV, which makes the least direct gap 3.01 eV, as in HSE06. The band gap in HSE06 is 2.66 eV, and without phonons nothing is absorbed between the two.", "The transition across r²SCAN's least direct gap, at the zone-boundary point k = (0, 0, 0.5), is allowed: its Kane energy 2|p|²/m is 1.24 eV, as a mean over polarisations.", "Some polarisation reaches 1 per μm at 3.03 eV, and at 3.50 eV all of them do, a spread of 0.47 eV. The first polarisation lies nearly perpendicular to the ab plane and the last along b, 90° apart.", "Up to 10 eV, the mean ε₂, smoothed by 0.1 eV, has peaks of 16 at 4.6 eV and 6.7 at 7.2 eV.", "The mean indices, the absorption, its onsets and the efficiency are from n and k averaged over the three principal polarisations, whose permittivities are the eigenvalues of the complex tensor. The electronic permittivity is the mean of those eigenvalues in the static limit, and so needn't be the mean index squared.", "Sunlight (AM1.5G) offers 4.4 mA/cm² above the band gap of 2.66 eV, of which a film 500 nm thick on a mirror, with no reflection at its front, absorbs 1.3 by direct transitions. With only the radiative loss of a perfect absorber with that gap, a film's efficiency would be 2.9%. With so indirect a gap a real film also absorbs with a phonon's help, as silicon does, and could be far more efficient.", "Spin–orbit coupling, which is left out, narrows the least direct gap by an estimated 0.57 eV, and may move the onsets by as much. The Abbe number would be lower, with the edge so near to blue light. A solar cell's efficiency could be far from this one. That estimate is from r²SCAN's gaps with and without the coupling, in our DFT code.", "The remaining notes are on the crystal's structure and ground state.", "The earlier builds can't add it with PAW files that hold 4f electrons in the core. The two runs' gaps are 1.72 eV with the coupling and 2.38 eV without it, and the gap that is given adds that change to the ground state's own."]}, "run_times": {"this_property": ["Our DFT code, HSE06 single point with band energies (8 atoms, 54 k-points, bands at 7 k-points): 83 s on 16 vCPUs (Intel Xeon).", "Our DFT code, r²SCAN single point with independent-particle optics (8 atoms, 96 k-points, 24-point k-mesh for the optics, 66 bands, k·p interpolation between the k-points): 50 s on 4 vCPUs (Intel Xeon).", "Our DFT code, r²SCAN single point with independent-particle optics (8 atoms, 96 k-points, 1 k-point for the optics, 21 empty bands): 14 s on 4 vCPUs (Intel Xeon).", "Together these used 26 vCPU-minutes."]}}